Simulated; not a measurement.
{"formula": "CdGaBO4", "space_group": "I-4", "property": "refractive index and optical absorption", "method": {"name": "r²SCAN by independent particles, moved to HSE06's gap, without excitons, local fields, phonons or spin–orbit coupling", "program": "dft", "known_error": "In our tests on 54 crystals with direct gaps over 1.2 eV, it missed the refractive index measured below the gap by 3% on average, while Abbe numbers were about a quarter too high, and absorption near the edge was often only half the measured."}, "notes": ["The remaining notes are on the crystal's structure and ground state.", "The gap in r²SCAN is typically 20 to 30% too narrow, by our tests."], "values": {"refractive_index_at_long_wavelengths": 1.77, "electronic_permittivity": 3.12, "refractive_index_at_589_nm": 1.79, "refractive_index_at_589_nm_by_polarisation": {"across c": 1.8, "along c": 1.78}, "birefringence_at_long_wavelengths": 0.021, "birefringence_at_589_nm": 0.021, "abbe_number": 44, "onset_of_direct_absorption_at_1_per_μm_eV": 4.67, "onset_above_band_gap_eV": 0.39, "onset_of_direct_absorption_at_10_per_μm_eV": 5.52, "direct_absorption_at_589_nm_per_μm": 0, "efficiency_of_an_ideal_solar_cell_0.5_μm_thick_by_direct_absorption_percent": 0.0}, "structure": {"cell": {"a": 4.828, "c": 7.043}, "sites": [["Cd", "2a", 0, 0, 0], ["Ga", "2b", 0, 0, 0.5], ["B", "2c", 0, 0.5, 0.25], ["O", "8g", 0.1482, 0.2894, 0.3633]], "relaxed_in": "r²SCAN", "starting_structure": "a calculated one, made by putting other elements into a structure from the Materials Project or the Crystallography Open Database and relaxing it with the learned potential PET-OMat"}, "ground_state": {"method": "r²SCAN", "program": "dft", "energy_above_hull_meV_per_atom": 9, "magnetic_order": "none"}, "notes_on_the_results": {"notes": ["Every transition is moved up by 1.14 eV, which makes the least direct gap 4.61 eV, as in HSE06. The band gap in HSE06 is 4.28 eV, and without phonons nothing is absorbed between the two.", "The transition across r²SCAN's least direct gap, at Γ, is allowed: its Kane energy 2|p|²/m is 2.38 eV, as a mean over polarisations (0.00 across c and 7.1 along c).", "Some polarisation reaches 1 per μm at 4.62 eV, and at 4.84 eV all of them do, a spread of 0.23 eV. By axis, it is first reached at 4.84 eV across c and 4.62 eV along c.", "Up to 12 eV, the mean ε₂, smoothed by 0.1 eV, has peaks of 2.6 at 8.6 eV and 1.8 at 9.3 eV.", "The onsets share the error of HSE06's gap. In our tests on crystals other than halides to which it gave 4 to 6 eV, HSE06 missed 14 measured band gaps by 0.4 eV on average, nearly always too narrow, and 28 edges of absorption by as much, either way."]}, "run_times": {"this_property": ["HSE06 single point (7 atoms, 4×4×4 k-mesh): 9 s on 16 vCPUs (Intel Xeon).", "r²SCAN single point with independent-particle optics, 2 runs (7 atoms, 6×6×6 k-mesh): 12 s (1 k-point for the optics, 12 empty bands) and 2.1 min (20 empty bands, k·p interpolation between the k-points) on 4 vCPUs (Intel Xeon).", "Together these used 11 vCPU-minutes."]}}